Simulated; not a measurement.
{"formula": "Ba5ScTi4O15", "space_group": "Cm", "property": "relaxed structure and formation energy", "method": {"name": "r²SCAN", "program": "dft", "known_error": "On oxides and halides in our tests, it missed measured formation enthalpies by 0.07 eV per atom and volumes by 1% on average. Its competing phases and elements may have used any of our builds. Put on one zero, their energies agreed within 0.13 meV per atom in nine of ten, but about one magnetic run in fifty ended in another state."}, "notes": ["A learned potential took the relaxation's first steps, and DFT finished it. No distortion of lower symmetry was looked for, except any that an order of spins or orbitals brings, so the crystal may be unstable against one.", "The hull is built from a list of measured and predicted phases of these elements, in the same method. Most of those were relaxed by a learned potential and then loosely by DFT, which in a few left the potential's cell as it was.", "In our tests the cohesive energies of 22 transition metals missed by 0.4 eV per atom on average, and a compound carries its elements' errors in proportion.", "The states at the Fermi level are averaged over about 0.1 eV.", "A label such as Ba1 counts that element's sites, in the structure's order.", "The formation energy is relative to bcc Ba, hcp Sc (ferromagnetic in r²SCAN, unlike the real metal; the moments lower that metal by about 40 meV per Sc atom), ω-Ti (lower in r²SCAN than its usual form) and O₂ molecules.", "Our list of phases has no other structure of this formula, so none was compared.", "Without a U, r²SCAN can turn an insulating oxide or halide with moments into a metal.", "r²SCAN can give a metal moments that are too large, or that the real one lacks, and can choose the wrong order."], "caution": "Some of these results are doubtful; see the notes after them.", "structure": {"cell": {"a": 28.429, "b": 5.679, "c": 4.127, "beta": 90.08}, "sites": [["Ba", "2a", 0, 0, 0], ["Ba", "2a", 0.1991, 0, 0.9861], ["Ba", "2a", 0.3995, 0, 0.9973], ["Ba", "2a", 0.6, 0, 0.9905], ["Ba", "2a", 0.7991, 0, 0.9869], ["Sc", "2a", 0.8995, 0, 0.4964], ["Ti", "2a", 0.0992, 0, 0.4639], ["Ti", "2a", 0.2998, 0, 0.4665], ["Ti", "2a", 0.4992, 0, 0.5278], ["Ti", "2a", 0.7, 0, 0.4657], ["O", "2a", 0.1003, 0, 0.021], ["O", "2a", 0.297, 0, 0.0204], ["O", "2a", 0.5019, 0, 0.9766], ["O", "2a", 0.6989, 0, 0.024], ["O", "2a", 0.8996, 0, 0.9967], ["O", "4b", 0.0519, 0.247, 0.4976], ["O", "4b", 0.1495, 0.2501, 0.5064], ["O", "4b", 0.2473, 0.253, 0.507], ["O", "4b", 0.3457, 0.2389, 0.5023], ["O", "4b", 0.4534, 0.239, 0.4924]], "relaxed_in": "r²SCAN", "before_relaxation": {"source": "a guess, made by putting other elements into another crystal's structure, and relaxing or resizing it with learned potentials", "space_group": "Cm", "cell": {"a": 28.481, "b": 5.683, "c": 4.088, "beta": 90.16}, "sites": [["Ba", "2a", 0, 0, 0], ["Ba", "2a", 0.1987, 0, 0.9851], ["Ba", "2a", 0.3996, 0, 0.9955], ["Ba", "2a", 0.5995, 0, 0.9905], ["Ba", "2a", 0.7988, 0, 0.9858], ["Sc", "2a", 0.8996, 0, 0.4953], ["Ti", "2a", 0.0995, 0, 0.4681], ["Ti", "2a", 0.2997, 0, 0.468], ["Ti", "2a", 0.4993, 0, 0.5253], ["Ti", "2a", 0.6997, 0, 0.4693], ["O", "2a", 0.0998, 0, 0.0157], ["O", "2a", 0.2963, 0, 0.0157], ["O", "2a", 0.5014, 0, 0.9796], ["O", "2a", 0.6982, 0, 0.0194], ["O", "2a", 0.8988, 0, 0.9956], ["O", "4b", 0.0508, 0.2468, 0.4972], ["O", "4b", 0.1488, 0.2493, 0.5063], ["O", "4b", 0.2468, 0.2539, 0.5067], ["O", "4b", 0.3452, 0.2385, 0.5014], ["O", "4b", 0.4526, 0.2378, 0.4917]]}}, "values": {"formation_energy_eV_per_atom": -3.346, "energy_above_hull_meV_per_atom": 19, "cohesive_energy_eV_per_atom": 6.37, "band_gap_eV": 0.0, "states_at_fermi_level_per_eV_per_atom": 0.28, "unenhanced_sommerfeld_coefficient_mJ_per_K2_per_mol_of_atoms": 0.65, "density_g_per_cm3": 5.8, "volume_Å3_per_atom": 13.33, "magnetic_order": "ferromagnetic", "kind_of_order_is_decided_in_this_method": false, "net_moment_μB_per_formula_unit": 0.98, "dimensions_of_bonding": 3, "is_polar": true, "nearest_neighbours_Å": {"Ti–O": 1.82, "Sc–O": 2.06, "Ba–O": 2.79}, "neighbours": {"Ba1, Ba2, Ba4 and Ba5": "12 O at 2.79 to 2.96 Å [BaO₁₂ cuboctahedron]", "Ba3": "12 O at 2.84 to 2.92 Å [BaO₁₂ cuboctahedron]", "Sc": "6 O (2 at 2.06 and 4 at 2.13 Å) [ScO₆ octahedron]", "Ti1 and Ti4": "6 O (5 at 1.82 to 2.03 and 1 at 2.30 Å) [TiO₆ octahedron, uneven bonds, angles 85 to 96°]", "Ti2 and Ti3": "6 O at 1.84 to 2.29 Å [TiO₆ octahedron, uneven bonds, angles 84 to 96°]", "O1, O2, O3 and O4": "2 Ti (1 at 1.82 to 1.85 and 1 at 2.28 to 2.30 Å) (176 to 178° apart) and 4 Ba at 2.79 to 2.91 Å", "O5": "2 Sc at 2.06 Å (180° apart) and 4 Ba (2 at 2.84, 1 at 2.85 and 1 at 2.86 Å)", "O6, O7 and O8": "2 Ti at 1.95 to 2.08 Å (170 to 178° apart) and 4 Ba at 2.80 to 2.96 Å", "O9 and O10": "1 Ti at 1.89 Å, 1 Sc at 2.13 Å (Ti–O–Sc 175°) and 4 Ba at 2.82 to 2.92 Å"}, "shortest_distances_of_other_pairs_Å": {"Ba–Ti": 3.41, "Ba–Sc": 3.5, "Ba–Ba": 4.0}, "lowest_mixture_of_other_formulas": [{"formula": "Ba6Sc2Ti4O17", "space_group": "P6_3/mmc", "share_of_atoms": 0.58, "formation_energy_eV_per_atom": -3.45, "structure_is_by_analogy": true}, {"formula": "BaTiO3", "space_group": "R3m", "share_of_atoms": 0.4, "formation_energy_eV_per_atom": -3.408, "structure_is_from": "the Materials Project"}, {"formula": "O2", "space_group": "C2/m", "share_of_atoms": 0.02, "formation_energy_eV_per_atom": -0.028, "structure_is_from": "the Materials Project"}], "energy_above_that_mixture_meV_per_atom": 19}, "notes_on_the_results": {"notes": ["Through their 12 O, Ba1 and Ba5 each share faces with 6 Ba, 2 Sc and 6 Ti, and corners with 12 Ba. Through their 12 O, Ba2 and Ba4 each share faces with 6 Ba and 8 Ti, and corners with 12 Ba. Through its 12 O, Ba3 shares faces with 6 Ba, 4 Sc and 4 Ti, and corners with 12 Ba. Through its 6 O, Sc shares faces with 8 Ba, and corners with 2 Sc (Sc–O–Sc 180°) and 4 Ti. Through their 6 O, Ti1 and Ti4 each share faces with 8 Ba, and corners with 6 Ti (Ti–O–Ti 170 to 178°). Through their 6 O, Ti2 and Ti3 each share faces with 8 Ba, and corners with 2 Sc and 4 Ti (Ti–O–Ti 170 to 178°).", "The relaxed crystal is itself among the listed phases, one built by analogy with a form of Ba₅Ti₄MoO₁₅.", "The magnetic order is undecided, since the lowest states are too close to rank with confidence.", "Its Fermi level lies about 0.4 eV below a gap of about 2.5 eV, with 1 hole between them for every 25 atoms. A functional without exact exchange, or a high symmetry, can spread out a carrier that the real crystal traps."]}, "run_times": {"relaxation_and_ground_state": ["The learned potential PET-MAD, first guess at the structure, which DFT may not use (25 atoms): 17 s on 4 vCPUs (AMD EPYC).", "r²SCAN single point, 2 runs (25 atoms): 25 s (50 k-points, light settings) and 53 s (30 k-points, spin-polarised) on 4 vCPUs (AMD EPYC).", "r²SCAN single point, 9 runs (spin-polarised, light settings): from 15 s (25 atoms, 60 k-points) to 41 s (50 atoms, 25 k-points) on 16 vCPUs (AMD EPYC), summing to 3.5 min.", "r²SCAN relaxation, 5 runs: from 68 s (25 atoms, 288 k-points, 5 steps) to 3.3 min (50 atoms, 144 k-points, spin-polarised, 3 steps) on 16 vCPUs (AMD EPYC), summing to 8.6 min.", "r²SCAN single point with band energies, 2 runs (25 atoms, 288 k-points, spin-polarised): 1.8 min (bands at 61 k-points) and 2.2 min (bands at 180 k-points) on 16 vCPUs (AMD EPYC).", "Together these used 4.4 vCPU-hours."]}}